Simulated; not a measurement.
{"formula": "BeO", "space_group": "P4_2/mnm", "property": "point defect", "of": {"defect": "O vacancy"}, "method": {"name": "DD-RSH-CAM supercell at one k-point, with the atoms held where r²SCAN left them after a search in PBEsol, and corrected for its size", "program": "VASP 6.6.1, with our DFT code for the band gap and the permittivities, and pydefect 0.10.1 for the correction", "known_error": "Seven anion vacancies' levels were 0.2 eV from measured ones on average."}, "notes": ["Charges from +2 to −4 were calculated, in a supercell of 128 atoms whose images lie 10.7 Å apart. There, at one mean-value k-point, away from Γ, VASP relaxed 16 defect structures with PBEsol, and then, with r²SCAN, the best at each charge that the defect held. A relaxation stops, often at its first step in the second functional, once it is predicted to gain under 4 meV more in the first or 8 meV in the second, and that gain is counted. One that runs out of steps may have up to 50 meV left. The size correction (after Kumagai and Oba) uses a static permittivity of 5.7 to 7.3 by axis.", "The remaining notes are on the crystal's structure and ground state.", "A real form can lie above another if it is made at high pressure or temperature. DFT can also misrank two forms, as r²SCAN puts rutile above anatase, and hcp Co above bcc.", "The gap in r²SCAN is typically 20 to 30% too narrow, by our tests."], "caution": "Some of these results are doubtful; see the notes after them.", "structure": {"cell": {"a": 4.604, "c": 2.683}, "sites": [["Be", "4f", 0.1733, 0.1733, 0], ["O", "4g", 0.1889, 0.8111, 0]], "relaxed_in": "r²SCAN", "starting_structure": "a calculated one from the Materials Project"}, "values": {"host_band_gap_eV": 11.34, "stable_charges": [2, 1, 0, -2], "further_charges_may_be_stable": true, "transition_levels": [{"charges": "+2/+1", "above_valence_band_eV": 5.4, "below_conduction_band_eV": 5.94}, {"charges": "+1/0", "above_valence_band_eV": 5.64, "below_conduction_band_eV": 5.7}, {"charges": "0/-2", "above_valence_band_eV": 9.63, "below_conduction_band_eV": 1.71}]}, "ground_state": {"method": "r²SCAN", "program": "our DFT code", "energy_above_hull_meV_per_atom": 15, "magnetic_order": "none"}, "notes_on_the_results": {"notes": ["VASP then ran DD-RSH-CAM on seven of the defect's structures and on the perfect cell, with the atoms held. Those are the states that were stable in r²SCAN or might become so, and the hybrid hasn't tested any other charge. The valence-band top is the perfect cell's highest level, moved by r²SCAN's step from its k-point to the true top, and the gap of 11.3 eV is DD-RSH-CAM's by our DFT code. DD-RSH-CAM's share of exact exchange falls from 100% at short range to 35% at long range, which is the inverse of the crystal's electronic permittivity, and is half way between at 0.3 Å.", "The study in r²SCAN has these doubts. A charge more negative than −2 would be unusual for this defect, and isn't counted. Whether a charge more negative than −2 is stable isn't known, since that turns on an energy that this method can't give. The hybrid ran only on its structures, so a level beside a charge of −3 isn't settled here either.", "As the Fermi level rises through the gap, the defect's charge seems to go from +2 to +1, then 0, then −2, then −3, then −4. (+2/+1) lies 5.40 eV above the valence-band top and 5.94 eV below the conduction-band bottom. (+1/0) lies 5.64 eV above the valence-band top and 5.70 eV below the conduction-band bottom. (0/−2) lies 9.63 eV above the valence-band top and 1.71 eV below the conduction-band bottom. It takes more than one electron at once (negative U), and there the charge −1 lies 0.34 eV higher. (−2/−3) isn't settled, and came out 10.07 eV above the valence-band top and 1.26 eV below the conduction-band bottom. (−3/−4) isn't settled, and came out 10.08 eV above the valence-band top and 1.26 eV below the conduction-band bottom.", "Counting from the valence-band top, the study from r²SCAN's energies, in HSE06's gap of 9.1 eV, has (+2/+1) at 3.82 eV; (+1/0) at 4.10 eV; (0/−2) at 8.09 eV; (−2/−3) at 8.52 eV; (−3/−4) at 8.71 eV. That puts (+2/+1) 5.32 eV, (+1/0) 5.04 eV, (0/−2) 1.05 eV, (−2/−3) 0.62 eV and (−3/−4) 0.43 eV below HSE06's conduction-band bottom. Not all of that study's levels are settled.", "At a charge of +2, its 4 nearest Be (at first 1.61 to 1.67 Å away) move about 0.45 Å outwards. At a charge of +1, with one unpaired electron and 54% of the atoms' spin on four Be, its 4 nearest Be (at first 1.61 to 1.67 Å away) move about 0.15 Å outwards. At a charge of 0, its 4 nearest Be (at first 1.61 to 1.67 Å away) move about 0.05 Å inwards. At a charge of −2, its 4 nearest Be (at first 1.61 to 1.67 Å away) move by 0.1 to 0.3 Å inwards. At a charge of −3, with one unpaired electron and 33% of the atoms' spin on one Be, its 4 nearest Be (at first 1.61 to 1.67 Å away) move by 0.1 to 0.7 Å inwards.", "At a charge of −3 or −4 the defect has more electrons than its kind usually holds. The extra electrons may be trapped on the host's atoms beside it, and no run shows whether they would be lower if trapped far away.", "The charge +1 is stable by only 0.12 eV, which is within this method's error, so it may not be stable at all. In our tests on nine oxides of Zn, Cd or main-group metals, DD-RSH-CAM's gap was always wider than the measured one, by 0.7 eV on average. So this gap may be too wide, and levels may lie nearer one edge or both than is given.", "The remaining notes are on the crystal's structure and ground state.", "The crystal lies 15 meV per atom above another structure of this formula, a measured one (COD 9008861) in space group P6_3mc."]}, "run_times": {"this_property": ["Our DFT code, r²SCAN DFPT permittivity and Born charges with their ground state (8 atoms, 160 k-points, further k-points of its own for the field's response): 5 s on 4 vCPUs (AMD EPYC).", "Our DFT code, RPA@r²SCAN dielectric matrix at one q-point with its ground state (8 atoms, 8 k-points, 511 empty bands, 150 eV screening cutoff): 4 s on 4 vCPUs (AMD EPYC).", "Our DFT code, DD-RSH-CAM single point (8 atoms, 108 k-points): 7 s on 16 vCPUs (AMD EPYC).", "Our DFT code, DD-RSH-CAM's screened stand-in single point with band energies (8 atoms, 108 k-points, bands at 1 k-point): 8 s on 16 vCPUs (AMD EPYC).", "Our DFT code, r²SCAN single point (8 atoms, 160 k-points): 4 s on 4 vCPUs (AMD EPYC).", "Our DFT code, HSE06 single point with band energies (8 atoms, 108 k-points, bands at 1 k-point): 7 s on 16 vCPUs (AMD EPYC).", "Our DFT code, r²SCAN single point with band energies (8 atoms, 539 k-points, bands at 4 k-points): 5 s on 4 vCPUs (AMD EPYC).", "Our DFT code, r²SCAN DFPT Γ-point phonons, permittivity and Born charges with their ground state (8 atoms, 160 k-points, further k-points of its own for the field's response): 12 s on 4 vCPUs (AMD EPYC).", "pydefect, finite-size charge corrections, 26 runs: 2 to 3 s each on 4 vCPUs, summing to 54 s.", "Its runs, timed or not, include those on the perfect crystal, and the semilocal search for the defect's structures."]}}